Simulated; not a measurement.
{"formula": "CaCoSi", "space_group": "P4/nmm", "property": "magnetic ground state among collinear orders", "method": {"name": "r²SCAN+rVV10", "program": "dft", "known_error": "On metals of V to Ni other than oxides and halides in our tests, it told rightly whether a magnet has a net moment or is an antiferromagnet in 82 of 96, made strong magnets' net moments 14% too large on average, and gave moments to 13 of 22 that have no magnetic order."}, "notes": ["r²SCAN puts the magnetic metals Cr, Fe and Co too low in energy beside many of their compounds, so one that has been made can seem unstable, most of all where that element is among its competing phases."], "structure": {"origin_choice": 2, "cell": {"a": 3.861, "c": 7.546}, "sites": [["Ca", "2c", 0.25, 0.25, 0.316], ["Co", "2a", 0.75, 0.25, 0], ["Si", "2c", 0.25, 0.25, 0.845]], "relaxed_in": "r²SCAN+rVV10", "starting_structure": "a calculated one from the Materials Project"}, "values": {"magnetic_order": "none", "kind_of_order_is_decided_in_this_method": true, "net_moment_μB_per_formula_unit": 0.0}, "ground_state": {"method": "r²SCAN+rVV10", "program": "dft", "energy_above_hull_meV_per_atom": 19}, "notes_on_the_results": {"notes": ["No lower state came from starting with parallel or opposed spins."]}}